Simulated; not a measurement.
{"material": "amorphous La₀.₇Nb₀.₃O₁.₈ on GaN", "family": "amorphous insulators on GaN and silicon carbide", "design": {"channel": "GaN", "host": "La", "guest": "Nb", "share": 0.3, "nitrogen": 0}, "what": "one periodic stack of amorphous La₀.₇Nb₀.₃O₁.₈ and GaN(0001), with two interfaces", "formula": "Ga120La25Nb11H18N120O74", "method": "Quenched from the melt with the learned potential PET-MAD, and partly relaxed in r²SCAN with the channel's inner planes held. The barriers use this stack's line-up, HSE06 edges for the channel, and dielectric-dependent PBE0 edges for the vibrating glass. The channel is two mirrored halves, whose backs are capped with hydrogen and face each other across a gap.", "check_against_measurements": {"summary": "Barriers for holes were compared with 18 photoemission values from three groups, mostly of simple oxides on GaN. A change of insulator within one group's values was 0.63 eV off, against 1.03 eV for predicting no change, but among the metal oxides alone it was hardly better than predicting no change. Barriers for electrons failed the same check (1.6 eV off, no better than no change), and oxynitrides, the interface's own dipole and the other properties are unchecked.", "properties": {"barrier for holes": {"bar": "missed, with an error in a change of 0.63 eV, where 0.5 was allowed and predicting no change gives 1.03", "least_change_taken_as_resolved": "0.65 eV"}}, "failed": {"barrier for electrons": "an error in a change of 1.63 eV, against a bar of 0.50 and 1.60 for predicting no change"}}, "known_limit": "Against 12 measured cases on GaN and SiC, ten of this method's conduction edges were within about 0.8 eV, as often high as low. MgO's was about 3 eV too low, and that of an oxide of Al and Ti 1.5 eV too high. So a change in the barrier for electrons between insulators was no better than predicting none.", "caveats": ["By our own rule, a cell is partly crystallised if its cations' strongest Bragg peak is over half a perfect crystal's. Glassy ones have 0.15 to 0.4 of it, and some lie between.", "The hybrid's gaps of these glasses can miss those of real films by about 2 eV either way. Silica's is 9.9 eV against a measured 8.9 (Afanas'ev and Stesmans, 2000), and MgO's barriers on GaN are 2.3 eV for holes and 0.1 for electrons, against a measured 1.2 and 2.8 (Supardan and colleagues, 2019)."], "against_photoemission": "This very pair wasn't compared. In the check's La₂O₃ on GaN, the barrier for holes is 0.97 eV below one group's measured value. This design may miss by another amount.", "quench_ps": 14.1, "partly_crystallised": false, "strongest_bragg_peak_of_the_cations": 0.299, "barriers_ev": {"electrons": 1.391, "holes": 0.834}, "r2scan_gap_at_one_k_point_ev": 2.363, "largest_force_left_ev_angstrom": 0.079, "structure_from_learned_potential": {"lattice_angstrom": [[9.567, 5.524, 0.0], [-9.567, 5.524, 0.0], [0.0, 0.0, 47.086]], "sites_fractional": [["Ga", 0.9917, 0.4907, 0.596], ["Ga", 0.1668, 0.8381, 0.596], ["Ga", 0.9977, 0.9999, 0.5941], ["Ga", 0.1764, 0.3374, 0.5972], ["Ga", 0.3218, 0.6645, 0.5973], ["Ga", 0.3331, 0.1664, 0.5947], ["Ga", 0.5003, 0.5053, 0.5958], ["Ga", 0.6645, 0.8363, 0.5949], ["Ga", 0.5029, 0.0051, 0.5991], ["Ga", 0.665, 0.3353, 0.5872], ["Ga", 0.8358, 0.671, 0.5962], ["Ga", 0.8367, 0.167, 0.5971], ["N", 0.1563, 0.6644, 0.5827], ["N", 0.337, 0.0013, 0.5824], ["N", 0.1664, 0.1667, 0.5822], ["N", 0.3348, 0.5051, 0.5822], ["N", 0.495, 0.8343, 0.5841], ["N", 0.4988, 0.3374, 0.5812], ["N", 0.6686, 0.6696, 0.5827], ["N", 0.8302, 0.0007, 0.5814], ["N", 0.6696, 0.1692, 0.5826], ["N", 0.8314, 0.5041, 0.5815], ["N", 0.9995, 0.8343, 0.5816], ["N", 0.0052, 0.3318, 0.583], ["Ga", 0.1657, 0.6666, 0.5412], ["Ga", 0.3341, 0.9996, 0.541], ["Ga", 0.1663, 0.167, 0.5407], ["Ga", 0.3329, 0.5008, 0.5409], ["Ga", 0.4986, 0.8332, 0.5417], ["Ga", 0.4979, 0.334, 0.5394], ["Ga", 0.6671, 0.667, 0.5409], ["Ga", 0.8329, 0.0001, 0.5403], ["Ga", 0.6669, 0.1641, 0.5402], ["Ga", 0.8356, 0.5029, 0.5396], ["Ga", 0.0005, 0.8334, 0.5404], ["Ga", 0.0012, 0.3329, 0.5413], ["N", 0.0, 0.5, 0.5271], ["N", 0.1667, 0.8333, 0.5271], ["N", 0.0, 0.0, 0.5271], ["N", 0.1667, 0.3333, 0.5271], ["N", 0.3333, 0.6667, 0.5271], ["N", 0.3333, 0.1667, 0.5271], ["N", 0.5, 0.5, 0.5271], ["N", 0.6667, 0.8333, 0.5271], ["N", 0.5, 0.0, 0.5271], ["N", 0.6667, 0.3333, 0.5271], ["N", 0.8333, 0.6667, 0.5271], ["N", 0.8333, 0.1667, 0.5271], ["Ga", 0.0, 0.5, 0.4856], ["Ga", 0.1667, 0.8333, 0.4856], ["Ga", 0.0, 0.0, 0.4856], ["Ga", 0.1667, 0.3333, 0.4856], ["Ga", 0.3333, 0.6667, 0.4856], ["Ga", 0.3333, 0.1667, 0.4856], ["Ga", 0.5, 0.5, 0.4856], ["Ga", 0.6667, 0.8333, 0.4856], ["Ga", 0.5, 0.0, 0.4856], ["Ga", 0.6667, 0.3333, 0.4856], ["Ga", 0.8333, 0.6667, 0.4856], ["Ga", 0.8333, 0.1667, 0.4856], ["N", 0.1667, 0.6667, 0.472], ["N", 0.3333, 1.0, 0.472], ["N", 0.1667, 0.1667, 0.472], ["N", 0.3333, 0.5, 0.472], ["N", 0.5, 0.8333, 0.472], ["N", 0.5, 0.3333, 0.472], ["N", 0.6667, 0.6667, 0.472], ["N", 0.8333, 1.0, 0.472], ["N", 0.6667, 0.1667, 0.472], ["N", 0.8333, 0.5, 0.472], ["N", 0.0, 0.8333, 0.472], ["N", 1.0, 0.3333, 0.472], ["Ga", 0.1667, 0.6667, 0.4304], ["Ga", 0.3333, 1.0, 0.4304], ["Ga", 0.1667, 0.1667, 0.4304], ["Ga", 0.3333, 0.5, 0.4304], ["Ga", 0.5, 0.8333, 0.4304], ["Ga", 0.5, 0.3333, 0.4304], ["Ga", 0.6667, 0.6667, 0.4304], ["Ga", 0.8333, 1.0, 0.4304], ["Ga", 0.6667, 0.1667, 0.4304], ["Ga", 0.8333, 0.5, 0.4304], ["Ga", 0.0, 0.8333, 0.4304], ["Ga", 1.0, 0.3333, 0.4304], ["N", 0.0, 0.5, 0.4168], ["N", 0.1667, 0.8333, 0.4168], ["N", 0.0, 0.0, 0.4168], ["N", 0.1667, 0.3333, 0.4168], ["N", 0.3333, 0.6667, 0.4168], ["N", 0.3333, 0.1667, 0.4168], ["N", 0.5, 0.5, 0.4168], ["N", 0.6667, 0.8333, 0.4168], ["N", 0.5, 0.0, 0.4168], ["N", 0.6667, 0.3333, 0.4168], ["N", 0.8333, 0.6667, 0.4168], ["N", 0.8333, 0.1667, 0.4168], ["Ga", 0.0, 0.5, 0.3752], ["Ga", 0.1667, 0.8333, 0.3752], ["Ga", 0.0, 0.0, 0.3752], ["Ga", 0.1667, 0.3333, 0.3752], ["Ga", 0.3333, 0.6667, 0.3752], ["Ga", 0.3333, 0.1667, 0.3752], ["Ga", 0.5, 0.5, 0.3752], ["Ga", 0.6667, 0.8333, 0.3752], ["Ga", 0.5, 0.0, 0.3752], ["Ga", 0.6667, 0.3333, 0.3752], ["Ga", 0.8333, 0.6667, 0.3752], ["Ga", 0.8333, 0.1667, 0.3752], ["N", 0.1667, 0.6667, 0.3617], ["N", 0.3333, 1.0, 0.3617], ["N", 0.1667, 0.1667, 0.3617], ["N", 0.3333, 0.5, 0.3617], ["N", 0.5, 0.8333, 0.3617], ["N", 0.5, 0.3333, 0.3617], ["N", 0.6667, 0.6667, 0.3617], ["N", 0.8333, 1.0, 0.3617], ["N", 0.6667, 0.1667, 0.3617], ["N", 0.8333, 0.5, 0.3617], ["N", 0.0, 0.8333, 0.3617], ["N", 1.0, 0.3333, 0.3617], ["H", 0.3333, 1.0, 0.34], ["H", 0.1667, 0.1667, 0.34], ["H", 0.3333, 0.5, 0.34], ["H", 0.5, 0.8333, 0.34], ["H", 0.6667, 0.6667, 0.34], ["H", 0.6667, 0.1667, 0.34], ["H", 0.8333, 0.5, 0.34], ["H", 0.0, 0.8333, 0.34], ["H", 1.0, 0.3333, 0.34], ["Ga", 0.9986, 0.4985, 0.998], ["Ga", 0.1613, 0.8312, 0.9982], ["Ga", 0.9967, 0.9987, 0.0018], ["Ga", 0.1687, 0.3323, 0.002], ["Ga", 0.3327, 0.669, 0.999], ["Ga", 0.3304, 0.1632, 0.0004], ["Ga", 0.4961, 0.4986, 0.0028], ["Ga", 0.6662, 0.834, 0.0035], ["Ga", 0.5067, 0.0021, 0.9999], ["Ga", 0.6662, 0.3332, 0.9999], ["Ga", 0.83, 0.6674, 0.0007], ["Ga", 0.8348, 0.1693, 0.002], ["N", 0.1624, 0.665, 0.0125], ["N", 0.333, 0.997, 0.0124], ["N", 0.1653, 0.1641, 0.0147], ["N", 0.3318, 0.502, 0.0141], ["N", 0.4984, 0.8323, 0.0143], ["N", 0.4991, 0.3312, 0.013], ["N", 0.6637, 0.6641, 0.0152], ["N", 0.8333, 0.0031, 0.0147], ["N", 0.6692, 0.1712, 0.0143], ["N", 0.8328, 0.5, 0.0125], ["N", 0.997, 0.8326, 0.0136], ["N", 0.0029, 0.3362, 0.0136], ["Ga", 0.1659, 0.6664, 0.0543], ["Ga", 0.3331, 0.9989, 0.0544], ["Ga", 0.1668, 0.1664, 0.0558], ["Ga", 0.3331, 0.5011, 0.0555], ["Ga", 0.4989, 0.8329, 0.0555], ["Ga", 0.5001, 0.3325, 0.0553], ["Ga", 0.6668, 0.6663, 0.0561], ["Ga", 0.8338, 0.0008, 0.0561], ["Ga", 0.6666, 0.167, 0.0556], ["Ga", 0.8338, 0.4999, 0.0547], ["Ga", 0.0004, 0.8331, 0.0552], ["Ga", 0.0007, 0.3347, 0.0553], ["N", 0.0, 0.5, 0.0688], ["N", 0.1667, 0.8333, 0.0688], ["N", 0.0, 0.0, 0.0688], ["N", 0.1667, 0.3333, 0.0688], ["N", 0.3333, 0.6667, 0.0688], ["N", 0.3333, 0.1667, 0.0688], ["N", 0.5, 0.5, 0.0688], ["N", 0.6667, 0.8333, 0.0688], ["N", 0.5, 0.0, 0.0688], ["N", 0.6667, 0.3333, 0.0688], ["N", 0.8333, 0.6667, 0.0688], ["N", 0.8333, 0.1667, 0.0688], ["Ga", 0.0, 0.5, 0.1103], ["Ga", 0.1667, 0.8333, 0.1103], ["Ga", 0.0, 0.0, 0.1103], ["Ga", 0.1667, 0.3333, 0.1103], ["Ga", 0.3333, 0.6667, 0.1103], ["Ga", 0.3333, 0.1667, 0.1103], ["Ga", 0.5, 0.5, 0.1103], ["Ga", 0.6667, 0.8333, 0.1103], ["Ga", 0.5, 0.0, 0.1103], ["Ga", 0.6667, 0.3333, 0.1103], ["Ga", 0.8333, 0.6667, 0.1103], ["Ga", 0.8333, 0.1667, 0.1103], ["N", 0.1667, 0.6667, 0.1239], ["N", 0.3333, 1.0, 0.1239], ["N", 0.1667, 0.1667, 0.1239], ["N", 0.3333, 0.5, 0.1239], ["N", 0.5, 0.8333, 0.1239], ["N", 0.5, 0.3333, 0.1239], ["N", 0.6667, 0.6667, 0.1239], ["N", 0.8333, 1.0, 0.1239], ["N", 0.6667, 0.1667, 0.1239], ["N", 0.8333, 0.5, 0.1239], ["N", 0.0, 0.8333, 0.1239], ["N", 1.0, 0.3333, 0.1239], ["Ga", 0.1667, 0.6667, 0.1655], ["Ga", 0.3333, 1.0, 0.1655], ["Ga", 0.1667, 0.1667, 0.1655], ["Ga", 0.3333, 0.5, 0.1655], ["Ga", 0.5, 0.8333, 0.1655], ["Ga", 0.5, 0.3333, 0.1655], ["Ga", 0.6667, 0.6667, 0.1655], ["Ga", 0.8333, 1.0, 0.1655], ["Ga", 0.6667, 0.1667, 0.1655], ["Ga", 0.8333, 0.5, 0.1655], ["Ga", 0.0, 0.8333, 0.1655], ["Ga", 1.0, 0.3333, 0.1655], ["N", 0.0, 0.5, 0.1791], ["N", 0.1667, 0.8333, 0.1791], ["N", 0.0, 0.0, 0.1791], ["N", 0.1667, 0.3333, 0.1791], ["N", 0.3333, 0.6667, 0.1791], ["N", 0.3333, 0.1667, 0.1791], ["N", 0.5, 0.5, 0.1791], ["N", 0.6667, 0.8333, 0.1791], ["N", 0.5, 0.0, 0.1791], ["N", 0.6667, 0.3333, 0.1791], ["N", 0.8333, 0.6667, 0.1791], ["N", 0.8333, 0.1667, 0.1791], ["Ga", 0.0, 0.5, 0.2206], ["Ga", 0.1667, 0.8333, 0.2206], ["Ga", 0.0, 0.0, 0.2206], ["Ga", 0.1667, 0.3333, 0.2206], ["Ga", 0.3333, 0.6667, 0.2206], ["Ga", 0.3333, 0.1667, 0.2206], ["Ga", 0.5, 0.5, 0.2206], ["Ga", 0.6667, 0.8333, 0.2206], ["Ga", 0.5, 0.0, 0.2206], ["Ga", 0.6667, 0.3333, 0.2206], ["Ga", 0.8333, 0.6667, 0.2206], ["Ga", 0.8333, 0.1667, 0.2206], ["N", 0.1667, 0.6667, 0.2342], ["N", 0.3333, 1.0, 0.2342], ["N", 0.1667, 0.1667, 0.2342], ["N", 0.3333, 0.5, 0.2342], ["N", 0.5, 0.8333, 0.2342], ["N", 0.5, 0.3333, 0.2342], ["N", 0.6667, 0.6667, 0.2342], ["N", 0.8333, 1.0, 0.2342], ["N", 0.6667, 0.1667, 0.2342], ["N", 0.8333, 0.5, 0.2342], ["N", 0.0, 0.8333, 0.2342], ["N", 1.0, 0.3333, 0.2342], ["H", 0.3333, 1.0, 0.2559], ["H", 0.1667, 0.1667, 0.2559], ["H", 0.3333, 0.5, 0.2559], ["H", 0.5, 0.8333, 0.2559], ["H", 0.6667, 0.6667, 0.2559], ["H", 0.6667, 0.1667, 0.2559], ["H", 0.8333, 0.5, 0.2559], ["H", 0.0, 0.8333, 0.2559], ["H", 1.0, 0.3333, 0.2559], ["O", 0.9072, 0.9542, 0.6861], ["O", 0.4363, 0.3738, 0.8483], ["La", 0.1953, 0.1146, 0.7302], ["La", 0.7423, 0.267, 0.6631], ["O", 0.2415, 0.1483, 0.9085], ["La", 0.3568, 0.8868, 0.9354], ["O", 0.5423, 0.0122, 0.9623], ["Nb", 0.9315, 0.3648, 0.8659], ["O", 0.643, 0.3995, 0.8148], ["O", 0.1875, 0.3235, 0.9626], ["O", 0.7081, 0.3241, 0.7504], ["Nb", 0.3847, 0.3411, 0.6595], ["O", 0.1884, 0.3293, 0.8156], ["O", 0.2146, 0.3325, 0.6358], ["O", 0.3467, 0.0389, 0.7176], ["O", 0.8486, 0.1889, 0.9621], ["O", 0.233, 0.1849, 0.6826], ["O", 0.9286, 0.4497, 0.633], ["O", 0.1729, 0.6836, 0.9112], ["La", 0.9694, 0.6827, 0.9251], ["O", 0.8543, 0.6909, 0.6372], ["O", 0.5504, 0.2582, 0.8874], ["O", 0.4734, 0.7637, 0.8441], ["O", 0.7286, 0.154, 0.9117], ["O", 0.5755, 0.7473, 0.9175], ["La", 0.7363, 0.8998, 0.7245], ["O", 0.8922, 0.422, 0.904], ["La", 0.267, 0.9556, 0.7969], ["La", 0.6473, 0.5138, 0.7081], ["Nb", 0.6396, 0.659, 0.9435], ["O", 0.7803, 0.7204, 0.7378], ["O", 0.4076, 0.9144, 0.8863], ["O", 0.7254, 0.2679, 0.8499], ["La", 0.9361, 0.4169, 0.7312], ["O", 0.2512, 0.7667, 0.6872], ["O", 0.4958, 0.5038, 0.6349], ["O", 0.9659, 0.9959, 0.7516], ["La", 0.0052, 0.1096, 0.7988], ["La", 0.6201, 0.0144, 0.8645], ["O", 0.1304, 0.4625, 0.8746], ["O", 0.3575, 0.4456, 0.902], ["O", 0.9588, 0.8538, 0.7989], ["Nb", 0.943, 0.7942, 0.7608], ["O", 0.6544, 0.844, 0.7738], ["La", 0.4084, 0.3783, 0.7951], ["La", 0.4741, 0.3241, 0.925], ["O", 0.3681, 0.8019, 0.786], ["O", 0.6694, 0.5681, 0.9122], ["La", 0.2281, 0.7312, 0.8642], ["Nb", 0.5219, 0.8019, 0.8013], ["La", 0.7965, 0.9934, 0.9279], ["Nb", 0.1441, 0.1568, 0.9409], ["Nb", 0.548, 0.2835, 0.8487], ["O", 0.7617, 0.9168, 0.8775], ["La", 0.3199, 0.7965, 0.7321], ["La", 0.3454, 0.0127, 0.6648], ["La", 0.0226, 0.1846, 0.6635], ["O", 0.4254, 0.5934, 0.7978], ["Nb", 0.9111, 0.8691, 0.8706], ["O", 0.4098, 0.4733, 0.6886], ["La", 0.0577, 0.6459, 0.6588], ["O", 0.1597, 0.5667, 0.7499], ["O", 0.7628, 0.7113, 0.8499], ["O", 0.9243, 0.2773, 0.6945], ["O", 0.2286, 0.1461, 0.7826], ["O", 0.1674, 0.8561, 0.6349], ["O", 0.1332, 0.8731, 0.7503], ["O", 0.1467, 0.7457, 0.8189], ["O", 0.698, 0.8304, 0.9653], ["O", 0.1426, 0.8245, 0.9594], ["O", 0.0027, 0.7516, 0.8712], ["La", 0.4523, 0.6854, 0.6667], ["O", 0.3618, 0.1883, 0.6328], ["O", 0.9734, 0.471, 0.9577], ["O", 0.5252, 0.0376, 0.6377], ["O", 0.6841, 0.7131, 0.6835], ["O", 0.6697, 0.8286, 0.6351], ["O", 0.8045, 0.66, 0.9615], ["O", 0.9292, 0.2046, 0.8576], ["O", 0.4375, 0.1126, 0.8321], ["O", 0.9981, 0.0142, 0.9617], ["O", 0.4973, 0.505, 0.9623], ["O", 0.5069, 0.7941, 0.7127], ["O", 0.0427, 0.2113, 0.9161], ["La", 0.1851, 0.2688, 0.8692], ["La", 0.8894, 0.6312, 0.8225], ["O", 0.2809, 0.6488, 0.6352], ["O", 0.9667, 0.9824, 0.6328], ["O", 0.9268, 0.8761, 0.9107], ["O", 0.3145, 0.1687, 0.9612], ["O", 0.5362, 0.3191, 0.6756], ["La", 0.5457, 0.632, 0.8734], ["La", 0.72, 0.228, 0.7952], ["La", 0.1964, 0.4966, 0.9287], ["O", 0.6716, 0.327, 0.9579], ["O", 0.639, 0.0011, 0.8152], ["O", 0.453, 0.3035, 0.7399], ["O", 0.0409, 0.026, 0.8498], ["O", 0.4963, 0.0741, 0.7676], ["La", 0.1618, 0.5232, 0.7962], ["O", 0.9425, 0.286, 0.7801], ["O", 0.8378, 0.1613, 0.6357], ["O", 0.9128, 0.6179, 0.7724], ["Nb", 0.5297, 0.1792, 0.7343], ["Nb", 0.8195, 0.827, 0.6546], ["Nb", 0.8053, 0.3003, 0.9385], ["O", 0.972, 0.4726, 0.8327], ["O", 0.3265, 0.674, 0.9603], ["O", 0.6163, 0.1348, 0.7052], ["O", 0.8505, 0.5046, 0.6949]]}, "structure_after_r2scan": {"lattice_angstrom": [[9.567, 5.524, 0.0], [-9.567, 5.524, 0.0], [0.0, 0.0, 47.086]], "sites_fractional": [["Ga", 0.9936, 0.4909, 0.5955], ["Ga", 0.1674, 0.8355, 0.5965], ["Ga", 0.9977, 0.9978, 0.594], ["Ga", 0.1777, 0.3359, 0.5975], ["Ga", 0.3237, 0.6626, 0.5974], ["Ga", 0.3331, 0.1644, 0.5945], ["Ga", 0.5014, 0.5036, 0.5956], ["Ga", 0.6653, 0.8349, 0.5952], ["Ga", 0.5045, 0.0042, 0.5989], ["Ga", 0.6661, 0.3345, 0.5879], ["Ga", 0.8368, 0.6696, 0.5962], ["Ga", 0.8394, 0.1668, 0.5972], ["N", 0.1588, 0.6636, 0.5825], ["N", 0.3373, 0.9992, 0.5824], ["N", 0.1664, 0.165, 0.582], ["N", 0.336, 0.5032, 0.582], ["N", 0.4964, 0.8331, 0.5839], ["N", 0.4994, 0.3354, 0.5812], ["N", 0.6698, 0.6689, 0.5826], ["N", 0.8306, 0.9994, 0.5814], ["N", 0.6716, 0.1689, 0.5826], ["N", 0.8322, 0.5033, 0.5812], ["N", 0.001, 0.8329, 0.5816], ["N", 0.0071, 0.3316, 0.5827], ["Ga", 0.166, 0.6667, 0.5413], ["Ga", 0.334, 0.9992, 0.5412], ["Ga", 0.1662, 0.1669, 0.5408], ["Ga", 0.3329, 0.5005, 0.5411], ["Ga", 0.4987, 0.833, 0.5419], ["Ga", 0.4981, 0.3338, 0.5397], ["Ga", 0.6674, 0.6671, 0.541], ["Ga", 0.8328, 0.9999, 0.5406], ["Ga", 0.6671, 0.1642, 0.5405], ["Ga", 0.8353, 0.5028, 0.5397], ["Ga", 0.0007, 0.8333, 0.5407], ["Ga", 0.0017, 0.3328, 0.5414], ["N", 0.0, 0.5, 0.5271], ["N", 0.1667, 0.8333, 0.5271], ["N", 0.0, 0.0, 0.5271], ["N", 0.1667, 0.3333, 0.5271], ["N", 0.3333, 0.6667, 0.5271], ["N", 0.3333, 0.1667, 0.5271], ["N", 0.5, 0.5, 0.5271], ["N", 0.6667, 0.8333, 0.5271], ["N", 0.5, 0.0, 0.5271], ["N", 0.6667, 0.3333, 0.5271], ["N", 0.8333, 0.6667, 0.5271], ["N", 0.8333, 0.1667, 0.5271], ["Ga", 0.0, 0.5, 0.4856], ["Ga", 0.1667, 0.8333, 0.4856], ["Ga", 0.0, 0.0, 0.4856], ["Ga", 0.1667, 0.3333, 0.4856], ["Ga", 0.3333, 0.6667, 0.4856], ["Ga", 0.3333, 0.1667, 0.4856], ["Ga", 0.5, 0.5, 0.4856], ["Ga", 0.6667, 0.8333, 0.4856], ["Ga", 0.5, 0.0, 0.4856], ["Ga", 0.6667, 0.3333, 0.4856], ["Ga", 0.8333, 0.6667, 0.4856], ["Ga", 0.8333, 0.1667, 0.4856], ["N", 0.1667, 0.6667, 0.472], ["N", 0.3333, 1.0, 0.472], ["N", 0.1667, 0.1667, 0.472], ["N", 0.3333, 0.5, 0.472], ["N", 0.5, 0.8333, 0.472], ["N", 0.5, 0.3333, 0.472], ["N", 0.6667, 0.6667, 0.472], ["N", 0.8333, 1.0, 0.472], ["N", 0.6667, 0.1667, 0.472], ["N", 0.8333, 0.5, 0.472], ["N", 0.0, 0.8333, 0.472], ["N", 1.0, 0.3333, 0.472], ["Ga", 0.1667, 0.6667, 0.4304], ["Ga", 0.3333, 1.0, 0.4304], ["Ga", 0.1667, 0.1667, 0.4304], ["Ga", 0.3333, 0.5, 0.4304], ["Ga", 0.5, 0.8333, 0.4304], ["Ga", 0.5, 0.3333, 0.4304], ["Ga", 0.6667, 0.6667, 0.4304], ["Ga", 0.8333, 1.0, 0.4304], ["Ga", 0.6667, 0.1667, 0.4304], ["Ga", 0.8333, 0.5, 0.4304], ["Ga", 0.0, 0.8333, 0.4304], ["Ga", 1.0, 0.3333, 0.4304], ["N", 0.0, 0.5, 0.4168], ["N", 0.1667, 0.8333, 0.4168], ["N", 0.0, 0.0, 0.4168], ["N", 0.1667, 0.3333, 0.4168], ["N", 0.3333, 0.6667, 0.4168], ["N", 0.3333, 0.1667, 0.4168], ["N", 0.5, 0.5, 0.4168], ["N", 0.6667, 0.8333, 0.4168], ["N", 0.5, 0.0, 0.4168], ["N", 0.6667, 0.3333, 0.4168], ["N", 0.8333, 0.6667, 0.4168], ["N", 0.8333, 0.1667, 0.4168], ["Ga", 0.0, 0.5, 0.3752], ["Ga", 0.1667, 0.8333, 0.3752], ["Ga", 0.0, 0.0, 0.3752], ["Ga", 0.1667, 0.3333, 0.3752], ["Ga", 0.3333, 0.6667, 0.3752], ["Ga", 0.3333, 0.1667, 0.3752], ["Ga", 0.5, 0.5, 0.3752], ["Ga", 0.6667, 0.8333, 0.3752], ["Ga", 0.5, 0.0, 0.3752], ["Ga", 0.6667, 0.3333, 0.3752], ["Ga", 0.8333, 0.6667, 0.3752], ["Ga", 0.8333, 0.1667, 0.3752], ["N", 0.1667, 0.6667, 0.3617], ["N", 0.3333, 1.0, 0.3617], ["N", 0.1667, 0.1667, 0.3617], ["N", 0.3333, 0.5, 0.3617], ["N", 0.5, 0.8333, 0.3617], ["N", 0.5, 0.3333, 0.3617], ["N", 0.6667, 0.6667, 0.3617], ["N", 0.8333, 1.0, 0.3617], ["N", 0.6667, 0.1667, 0.3617], ["N", 0.8333, 0.5, 0.3617], ["N", 0.0, 0.8333, 0.3617], ["N", 1.0, 0.3333, 0.3617], ["H", 0.3333, 1.0, 0.34], ["H", 0.1667, 0.1667, 0.34], ["H", 0.3333, 0.5, 0.34], ["H", 0.5, 0.8333, 0.34], ["H", 0.6667, 0.6667, 0.34], ["H", 0.6667, 0.1667, 0.34], ["H", 0.8333, 0.5, 0.34], ["H", 0.0, 0.8333, 0.34], ["H", 1.0, 0.3333, 0.34], ["Ga", 0.9985, 0.4971, 0.9974], ["Ga", 0.1625, 0.8306, 0.9978], ["Ga", 0.9976, 0.998, 0.0015], ["Ga", 0.1698, 0.3308, 0.0014], ["Ga", 0.3325, 0.6661, 0.9988], ["Ga", 0.3311, 0.1621, 0.0003], ["Ga", 0.4975, 0.4982, 0.0027], ["Ga", 0.6669, 0.8337, 0.0031], ["Ga", 0.507, 0.0024, 1.0], ["Ga", 0.6673, 0.3323, 0.9992], ["Ga", 0.8315, 0.6672, 0.0007], ["Ga", 0.8355, 0.1685, 0.0015], ["N", 0.1628, 0.6637, 0.0124], ["N", 0.3333, 0.9963, 0.0127], ["N", 0.166, 0.1633, 0.0147], ["N", 0.3325, 0.5, 0.0141], ["N", 0.4987, 0.8313, 0.0142], ["N", 0.5004, 0.3306, 0.013], ["N", 0.6648, 0.6641, 0.0152], ["N", 0.8343, 0.0026, 0.0146], ["N", 0.671, 0.1713, 0.0143], ["N", 0.8332, 0.4991, 0.0125], ["N", 0.9986, 0.8325, 0.0137], ["N", 0.004, 0.3352, 0.0133], ["Ga", 0.1658, 0.6662, 0.054], ["Ga", 0.3329, 0.9987, 0.0544], ["Ga", 0.1667, 0.1663, 0.0556], ["Ga", 0.333, 0.5008, 0.0554], ["Ga", 0.4989, 0.8327, 0.0552], ["Ga", 0.5004, 0.3324, 0.055], ["Ga", 0.6669, 0.6664, 0.056], ["Ga", 0.8339, 0.0009, 0.0558], ["Ga", 0.6669, 0.1673, 0.0553], ["Ga", 0.8337, 0.4996, 0.0545], ["Ga", 0.0005, 0.8332, 0.055], ["Ga", 0.0009, 0.3346, 0.0549], ["N", 0.0, 0.5, 0.0688], ["N", 0.1667, 0.8333, 0.0688], ["N", 0.0, 0.0, 0.0688], ["N", 0.1667, 0.3333, 0.0688], ["N", 0.3333, 0.6667, 0.0688], ["N", 0.3333, 0.1667, 0.0688], ["N", 0.5, 0.5, 0.0688], ["N", 0.6667, 0.8333, 0.0688], ["N", 0.5, 0.0, 0.0688], ["N", 0.6667, 0.3333, 0.0688], ["N", 0.8333, 0.6667, 0.0688], ["N", 0.8333, 0.1667, 0.0688], ["Ga", 0.0, 0.5, 0.1103], ["Ga", 0.1667, 0.8333, 0.1103], ["Ga", 0.0, 0.0, 0.1103], ["Ga", 0.1667, 0.3333, 0.1103], ["Ga", 0.3333, 0.6667, 0.1103], ["Ga", 0.3333, 0.1667, 0.1103], ["Ga", 0.5, 0.5, 0.1103], ["Ga", 0.6667, 0.8333, 0.1103], ["Ga", 0.5, 0.0, 0.1103], ["Ga", 0.6667, 0.3333, 0.1103], ["Ga", 0.8333, 0.6667, 0.1103], ["Ga", 0.8333, 0.1667, 0.1103], ["N", 0.1667, 0.6667, 0.1239], ["N", 0.3333, 1.0, 0.1239], ["N", 0.1667, 0.1667, 0.1239], ["N", 0.3333, 0.5, 0.1239], ["N", 0.5, 0.8333, 0.1239], ["N", 0.5, 0.3333, 0.1239], ["N", 0.6667, 0.6667, 0.1239], ["N", 0.8333, 1.0, 0.1239], ["N", 0.6667, 0.1667, 0.1239], ["N", 0.8333, 0.5, 0.1239], ["N", 0.0, 0.8333, 0.1239], ["N", 1.0, 0.3333, 0.1239], ["Ga", 0.1667, 0.6667, 0.1655], ["Ga", 0.3333, 1.0, 0.1655], ["Ga", 0.1667, 0.1667, 0.1655], ["Ga", 0.3333, 0.5, 0.1655], ["Ga", 0.5, 0.8333, 0.1655], ["Ga", 0.5, 0.3333, 0.1655], ["Ga", 0.6667, 0.6667, 0.1655], ["Ga", 0.8333, 1.0, 0.1655], ["Ga", 0.6667, 0.1667, 0.1655], ["Ga", 0.8333, 0.5, 0.1655], ["Ga", 0.0, 0.8333, 0.1655], ["Ga", 1.0, 0.3333, 0.1655], ["N", 0.0, 0.5, 0.1791], ["N", 0.1667, 0.8333, 0.1791], ["N", 0.0, 0.0, 0.1791], ["N", 0.1667, 0.3333, 0.1791], ["N", 0.3333, 0.6667, 0.1791], ["N", 0.3333, 0.1667, 0.1791], ["N", 0.5, 0.5, 0.1791], ["N", 0.6667, 0.8333, 0.1791], ["N", 0.5, 0.0, 0.1791], ["N", 0.6667, 0.3333, 0.1791], ["N", 0.8333, 0.6667, 0.1791], ["N", 0.8333, 0.1667, 0.1791], ["Ga", 0.0, 0.5, 0.2206], ["Ga", 0.1667, 0.8333, 0.2206], ["Ga", 0.0, 0.0, 0.2206], ["Ga", 0.1667, 0.3333, 0.2206], ["Ga", 0.3333, 0.6667, 0.2206], ["Ga", 0.3333, 0.1667, 0.2206], ["Ga", 0.5, 0.5, 0.2206], ["Ga", 0.6667, 0.8333, 0.2206], ["Ga", 0.5, 0.0, 0.2206], ["Ga", 0.6667, 0.3333, 0.2206], ["Ga", 0.8333, 0.6667, 0.2206], ["Ga", 0.8333, 0.1667, 0.2206], ["N", 0.1667, 0.6667, 0.2342], ["N", 0.3333, 1.0, 0.2342], ["N", 0.1667, 0.1667, 0.2342], ["N", 0.3333, 0.5, 0.2342], ["N", 0.5, 0.8333, 0.2342], ["N", 0.5, 0.3333, 0.2342], ["N", 0.6667, 0.6667, 0.2342], ["N", 0.8333, 1.0, 0.2342], ["N", 0.6667, 0.1667, 0.2342], ["N", 0.8333, 0.5, 0.2342], ["N", 0.0, 0.8333, 0.2342], ["N", 1.0, 0.3333, 0.2342], ["H", 0.3333, 1.0, 0.2559], ["H", 0.1667, 0.1667, 0.2559], ["H", 0.3333, 0.5, 0.2559], ["H", 0.5, 0.8333, 0.2559], ["H", 0.6667, 0.6667, 0.2559], ["H", 0.6667, 0.1667, 0.2559], ["H", 0.8333, 0.5, 0.2559], ["H", 0.0, 0.8333, 0.2559], ["H", 1.0, 0.3333, 0.2559], ["O", 0.9052, 0.9492, 0.6856], ["O", 0.4399, 0.365, 0.8492], ["La", 0.2212, 0.1131, 0.7307], ["La", 0.7565, 0.2707, 0.6636], ["O", 0.2477, 0.1464, 0.9083], ["La", 0.362, 0.8743, 0.9358], ["O", 0.5413, 0.0151, 0.9626], ["Nb", 0.9336, 0.3519, 0.8651], ["O", 0.6535, 0.3939, 0.8176], ["O", 0.1904, 0.3185, 0.9623], ["O", 0.7225, 0.3325, 0.7554], ["Nb", 0.3924, 0.3369, 0.659], ["O", 0.1973, 0.3211, 0.8155], ["O", 0.2186, 0.3273, 0.6355], ["O", 0.3792, 0.0409, 0.7173], ["O", 0.8501, 0.1845, 0.9617], ["O", 0.2416, 0.175, 0.6826], ["O", 0.9302, 0.4522, 0.6321], ["O", 0.1726, 0.6751, 0.9117], ["La", 0.9714, 0.6768, 0.9253], ["O", 0.8531, 0.6865, 0.6366], ["O", 0.5729, 0.2772, 0.8894], ["O", 0.4818, 0.7553, 0.8434], ["O", 0.7286, 0.1436, 0.9115], ["O", 0.5832, 0.7474, 0.9172], ["La", 0.7455, 0.8838, 0.7256], ["O", 0.9016, 0.4104, 0.9043], ["La", 0.2822, 0.9514, 0.7987], ["La", 0.6561, 0.5056, 0.708], ["Nb", 0.6443, 0.6591, 0.9436], ["O", 0.8039, 0.7123, 0.7367], ["O", 0.4141, 0.902, 0.8871], ["O", 0.7284, 0.2531, 0.852], ["La", 0.9379, 0.4007, 0.7318], ["O", 0.2641, 0.7632, 0.6867], ["O", 0.5005, 0.4979, 0.6344], ["O", 0.9837, 0.991, 0.7508], ["La", 0.0181, 0.1025, 0.7982], ["La", 0.6236, 0.0014, 0.8641], ["O", 0.1344, 0.4582, 0.8727], ["O", 0.3627, 0.4455, 0.9023], ["O", 0.9826, 0.8541, 0.7987], ["Nb", 0.9652, 0.7931, 0.7606], ["O", 0.6691, 0.8262, 0.775], ["La", 0.4189, 0.3725, 0.7968], ["La", 0.4748, 0.3248, 0.9258], ["O", 0.383, 0.7987, 0.7848], ["O", 0.6795, 0.5712, 0.9128], ["La", 0.2326, 0.7226, 0.865], ["Nb", 0.5334, 0.7943, 0.8012], ["La", 0.8061, 0.9896, 0.9271], ["Nb", 0.1476, 0.1507, 0.9406], ["Nb", 0.555, 0.2773, 0.8505], ["O", 0.7696, 0.9083, 0.8769], ["La", 0.3284, 0.7905, 0.7324], ["La", 0.3496, 0.007, 0.6644], ["La", 0.0316, 0.1782, 0.664], ["O", 0.4315, 0.585, 0.7974], ["Nb", 0.9205, 0.8642, 0.8701], ["O", 0.4125, 0.4637, 0.6885], ["La", 0.0646, 0.6355, 0.6604], ["O", 0.1652, 0.5566, 0.7492], ["O", 0.7719, 0.7059, 0.849], ["O", 0.9579, 0.3027, 0.6908], ["O", 0.2465, 0.1419, 0.7827], ["O", 0.1687, 0.845, 0.6353], ["O", 0.155, 0.8713, 0.7496], ["O", 0.1594, 0.7323, 0.8191], ["O", 0.7001, 0.8316, 0.9651], ["O", 0.1464, 0.8211, 0.9592], ["O", 0.0076, 0.7423, 0.8706], ["La", 0.4538, 0.6797, 0.6679], ["O", 0.3604, 0.1796, 0.6323], ["O", 0.9704, 0.4667, 0.9577], ["O", 0.5303, 0.0377, 0.6372], ["O", 0.6861, 0.7049, 0.6837], ["O", 0.6673, 0.823, 0.6352], ["O", 0.8105, 0.6642, 0.9618], ["O", 0.9361, 0.1948, 0.8567], ["O", 0.4432, 0.101, 0.8354], ["O", 0.9998, 0.0101, 0.9617], ["O", 0.5021, 0.505, 0.9626], ["O", 0.5205, 0.8005, 0.7121], ["O", 0.0468, 0.2071, 0.9158], ["La", 0.1932, 0.266, 0.8686], ["La", 0.9019, 0.6276, 0.8222], ["O", 0.2851, 0.6416, 0.6351], ["O", 0.9645, 0.9751, 0.6323], ["O", 0.9426, 0.8791, 0.9102], ["O", 0.3157, 0.1639, 0.9614], ["O", 0.5458, 0.3161, 0.6733], ["La", 0.5561, 0.6281, 0.8735], ["La", 0.7406, 0.2301, 0.7982], ["La", 0.1874, 0.4835, 0.9281], ["O", 0.6712, 0.3246, 0.9577], ["O", 0.6512, 0.9924, 0.8146], ["O", 0.4714, 0.3033, 0.7396], ["O", 0.0502, 0.0204, 0.8496], ["O", 0.511, 0.0759, 0.7704], ["La", 0.1707, 0.5181, 0.7956], ["O", 0.9511, 0.273, 0.7787], ["O", 0.8482, 0.1626, 0.6356], ["O", 0.9353, 0.6182, 0.7727], ["Nb", 0.5533, 0.1824, 0.7373], ["Nb", 0.8175, 0.8209, 0.6545], ["Nb", 0.8014, 0.2909, 0.9379], ["O", 0.9626, 0.448, 0.8302], ["O", 0.3263, 0.6632, 0.9602], ["O", 0.6684, 0.1654, 0.7103], ["O", 0.8542, 0.4965, 0.6946]]}, "definitions": "The barrier for holes is the channel's valence edge less the insulator's, and that for electrons is the insulator's conduction edge less the channel's. By our own rule, the glass's valence edge passes over one filled level for every 20 anions, which in oxides usually puts it 0.2 to 0.7 eV under the highest, and with nitrogen can put it further. Its conduction edge passes over up to as many empty levels that are spread over fewer than ten atoms.", "run_times": ["r²SCAN and HSE06 on the channel's crystal (4 atoms): 11 s on 16 vCPUs (Intel Xeon).", "melt, quench and vibrations of the glass with PET-MAD, 6 runs (95 atoms): 1,487 to 1,831 s each on 4 vCPUs (AMD EPYC, Intel Xeon).", "r²SCAN relaxation of the glass in the DFT code, 6 runs (95 atoms): 283 to 873 s each on 16 vCPUs (AMD EPYC, Intel Xeon).", "levels of the glass in the DFT code, once with HSE06 and twice with dielectric-dependent PBE0, 6 runs (95 atoms): 254 to 528 s each on 16 vCPUs (AMD EPYC, Intel Xeon).", "melt and quench of the insulator on the channel with PET-MAD, 10 runs (278 atoms): 680 to 1,361 s each on 16 vCPUs (AMD EPYC, Intel Xeon).", "r²SCAN relaxation of the stack in the DFT code, 10 runs (368 atoms): 489 to 1,665 s each on 16 vCPUs (Intel Xeon)."]}